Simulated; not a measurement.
{"formula": "Dy4Ni13C4", "space_group": "Cmmm", "property": "electric field gradients and quadrupole couplings", "method": {"name": "r²SCAN", "program": "our DFT code", "known_error": "In our tests on 74 crystals, 83 quadrupole couplings of various elements lay typically 10% from the measured ones, and within 25% four times in five, though small ones can be far off."}, "notes": ["The gradients are for atoms at rest. Vzz is the tensor's principal value of largest size. A coupling is the size of eQVzz/h, for the isotope's tabulated quadrupole moment Q (Stone, IAEA, INDC(NDS)-0833, 2021). A site's number counts its element's sites in the structure's order.", "In our tests on five metals of lanthanides with 4f in the core, each relaxed in both codes, our DFT code's and VASP's gradients at atoms other than the lanthanide and Pt differed by up to a quarter, and small ones and their asymmetries by more.", "Any hyperfine field from the 4f moments of Dy is left out.", "The remaining notes are on the crystal's structure and ground state.", "Dy is calculated as trivalent, with its 4f electrons held in the core, so their moment and levels are left out. Its PAW file is pslibrary's, regenerated with an added f projector that was set by agreement with VASP."], "caution": "Some of these results are doubtful; see the notes after them.", "structure": {"cell": {"a": 11.631, "b": 11.872, "c": 3.831}, "sites": [["Dy", "4g", 0.1526, 0, 0], ["Dy", "4i", 0, 0.3122, 0], ["Ni", "2c", 0.5, 0, 0.5], ["Ni", "4e", 0.25, 0.25, 0], ["Ni", "4g", 0.3772, 0, 0], ["Ni", "8q", 0.1077, 0.1771, 0.5], ["Ni", "8q", 0.1821, 0.3918, 0.5], ["C", "4f", 0.25, 0.25, 0.5], ["C", "4j", 0, 0.0572, 0.5]], "relaxed_in": "r²SCAN", "starting_structure": "a calculated one from the Materials Project"}, "values": {"sites": {"Dy1": {"Vzz_1e21_V_per_m2": null}, "Dy2": {"Vzz_1e21_V_per_m2": null}, "Ni1": {"Vzz_1e21_V_per_m2": -2.82, "asymmetry": 0.18, "Vzz_axis": "along a", "isotope": "61Ni", "quadrupole_coupling_size_MHz": 11.1, "highest_NQR_line_MHz": 5.56}, "Ni2": {"Vzz_1e21_V_per_m2": -1.95, "asymmetry": 0.48, "Vzz_axis": "at 90° to its shortest bond (to C)", "isotope": "61Ni", "quadrupole_coupling_size_MHz": 7.63, "highest_NQR_line_MHz": 3.96}, "Ni3": {"Vzz_1e21_V_per_m2": -3.86, "asymmetry": 0.77, "Vzz_axis": "along c", "isotope": "61Ni", "quadrupole_coupling_size_MHz": 15.1, "highest_NQR_line_MHz": 8.28}, "Ni4": {"Vzz_1e21_V_per_m2": -2.42, "asymmetry": 0.83, "Vzz_axis": "towards a neighbouring C", "isotope": "61Ni", "quadrupole_coupling_size_MHz": 9.47, "highest_NQR_line_MHz": 5.25}, "Ni5": {"Vzz_1e21_V_per_m2": -0.73, "asymmetry": 0.15, "Vzz_axis": "at 48° to its shortest bond (to C)", "isotope": "61Ni", "quadrupole_coupling_size_MHz": 2.86, "highest_NQR_line_MHz": 1.44}, "C1": {"Vzz_1e21_V_per_m2": 0.19, "asymmetry": 0.4}, "C2": {"Vzz_1e21_V_per_m2": -2.42, "asymmetry": 0.72}}}, "ground_state": {"method": "r²SCAN", "program": "our DFT code", "energy_above_hull_meV_per_atom": 1, "magnetic_order_without_4f_moments": "none"}, "notes_on_the_results": {"notes": ["In 10²¹ V/m², Vzz comes out as +2.92 (asymmetry 0.65) at Dy1 and +2.2 (asymmetry 0.01) at Dy2. That isn't given as a value, since the 4f electrons are frozen as a round shell, which leaves out their own gradient.", "By Löwdin's projections, Ni1's d orbitals hold 8.85 electrons, and dxy + dx²−y² − (dxz + dyz)/2 − dz² is +0.11, with z along the axis of Vzz; Ni3's d orbitals hold 8.87 electrons, and dxy + dx²−y² − (dxz + dyz)/2 − dz² is +0.14, with z along the axis of Vzz; Ni4's d orbitals hold 8.81 electrons, and dxy + dx²−y² − (dxz + dyz)/2 − dz² is +0.34, with z along the axis of Vzz. These counts move charge from anions to cations, so they compare only between sites with like neighbours, and to about 0.03 electron. A positive imbalance makes Vzz more positive, but uneven p orbitals, which aren't counted, often outweigh it.", "The gradient at Ni1, Ni2, Ni3, Ni4 and Ni5 is less sure than the known error says. In our repeats of gradients over 0.3 × 10²¹ V/m² that passed our other checks, our DFT code's and VASP's sizes differed by over a quarter at 17 of 48 sites of Ni and 12 of 44 of Ir, against 4% of all others.", "At C1 and C2, a coarser mesh of k-points may change the gradient by up to a quarter, or by 0.04 × 10²¹ V/m² where it is small.", "Where the asymmetry is near 1, Vzz's sign and axis say little."]}, "run_times": {"this_property": ["Our DFT code, r²SCAN single point with electric field gradients, 2 runs (21 atoms): 38 s (324 k-points) and 75 s (704 k-points) on 16 vCPUs (AMD EPYC).", "Our DFT code, r²SCAN single point (21 atoms, 324 k-points): 48 s on 16 vCPUs (AMD EPYC).", "Together these used 43 vCPU-minutes."]}}